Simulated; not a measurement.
{"formula": "Tb4Si3S12", "space_group": "P2_1/c", "property": "electric field gradients and quadrupole couplings", "method": {"name": "r²SCAN", "program": "our DFT code", "known_error": "In our tests on 74 crystals, 83 quadrupole couplings of various elements lay typically 10% from the measured ones, and within 25% four times in five, though small ones can be far off."}, "notes": ["The gradients are for atoms at rest. Vzz is the tensor's principal value of largest size. A coupling is the size of eQVzz/h, for the isotope's tabulated quadrupole moment Q (Stone, IAEA, INDC(NDS)-0833, 2021). A site's number counts its element's sites in the structure's order.", "Any hyperfine field from the 4f moments of Tb is left out.", "The remaining notes are on the crystal's structure and ground state.", "Tb is calculated as trivalent, with its 4f electrons held in the core, so their moment and levels are left out. Its PAW file is pslibrary's, regenerated with an added f projector that was set by agreement with VASP.", "The gap in r²SCAN is usually too narrow, but the 4f levels that are left out, above all Pr's and Tb's, can really lie inside a wide gap, and make the real one narrower still."], "caution": "Some of these results are doubtful; see the notes after them.", "structure": {"cell": {"a": 9.905, "b": 11.053, "c": 17.205, "beta": 110.94}, "sites": [["Tb", "4e", 0.0158, 0.0176, 0.1254], ["Tb", "4e", 0.1036, 0.6253, 0.1329], ["Tb", "4e", 0.3156, 0.6507, 0.9408], ["Tb", "4e", 0.4691, 0.2382, 0.2898], ["Si", "4e", 0.0249, 0.2152, 0.7334], ["Si", "4e", 0.2577, 0.6187, 0.56], ["Si", "4e", 0.3983, 0.0511, 0.6181], ["S", "4e", 0.0661, 0.5431, 0.8132], ["S", "4e", 0.0974, 0.741, 0.4867], ["S", "4e", 0.1071, 0.2117, 0.8639], ["S", "4e", 0.1574, 0.6651, 0.3129], ["S", "4e", 0.1871, 0.2215, 0.1913], ["S", "4e", 0.1838, 0.056, 0.0269], ["S", "4e", 0.1921, 0.0243, 0.5251], ["S", "4e", 0.2644, 0.6524, 0.6835], ["S", "4e", 0.3814, 0.5239, 0.2289], ["S", "4e", 0.4471, 0.0641, 0.4064], ["S", "4e", 0.4587, 0.6563, 0.5528], ["S", "4e", 0.4778, 0.2276, 0.6278]], "relaxed_in": "r²SCAN", "starting_structure": "a measured one from the Crystallography Open Database"}, "values": {"sites": {"Tb1": {"Vzz_1e21_V_per_m2": null}, "Tb2": {"Vzz_1e21_V_per_m2": null}, "Tb3": {"Vzz_1e21_V_per_m2": null}, "Tb4": {"Vzz_1e21_V_per_m2": null}, "Si1": {"Vzz_1e21_V_per_m2": 1.31, "asymmetry": 0.42}, "Si2": {"Vzz_1e21_V_per_m2": 1.9, "asymmetry": 0.86}, "Si3": {"Vzz_1e21_V_per_m2": -1.7, "asymmetry": 0.64}, "S1": {"Vzz_1e21_V_per_m2": 8.84, "asymmetry": 0.07, "Vzz_axis": "towards a neighbouring Si", "isotope": "33S", "quadrupole_coupling_size_MHz": 14.8, "highest_NQR_line_MHz": 7.42}, "S2": {"Vzz_1e21_V_per_m2": 6.99, "asymmetry": 0.29, "Vzz_axis": "towards a neighbouring Si", "isotope": "33S", "quadrupole_coupling_size_MHz": 11.7, "highest_NQR_line_MHz": 5.95}, "S3": {"Vzz_1e21_V_per_m2": 8.75, "asymmetry": 0.34, "Vzz_axis": "towards a neighbouring Si", "isotope": "33S", "quadrupole_coupling_size_MHz": 14.7, "highest_NQR_line_MHz": 7.48}, "S4": {"Vzz_1e21_V_per_m2": 8.58, "asymmetry": 0.18, "Vzz_axis": "towards a neighbouring Si", "isotope": "33S", "quadrupole_coupling_size_MHz": 14.4, "highest_NQR_line_MHz": 7.24}, "S5": {"Vzz_1e21_V_per_m2": 10.0, "asymmetry": 0.59, "Vzz_axis": "towards a neighbouring Si", "isotope": "33S", "quadrupole_coupling_size_MHz": 16.8, "highest_NQR_line_MHz": 8.87}, "S6": {"Vzz_1e21_V_per_m2": 7.64, "asymmetry": 0.45, "Vzz_axis": "towards a neighbouring Si", "isotope": "33S", "quadrupole_coupling_size_MHz": 12.8, "highest_NQR_line_MHz": 6.62}, "S7": {"Vzz_1e21_V_per_m2": 9.0, "asymmetry": 0.18, "Vzz_axis": "towards a neighbouring Si", "isotope": "33S", "quadrupole_coupling_size_MHz": 15.1, "highest_NQR_line_MHz": 7.59}, "S8": {"Vzz_1e21_V_per_m2": 5.84, "asymmetry": 0.63, "Vzz_axis": "towards a neighbouring Si", "isotope": "33S", "quadrupole_coupling_size_MHz": 9.81, "highest_NQR_line_MHz": 5.22}, "S9": {"Vzz_1e21_V_per_m2": 7.03, "asymmetry": 0.65, "Vzz_axis": "at 13° to its shortest bond (to Si)", "isotope": "33S", "quadrupole_coupling_size_MHz": 11.8, "highest_NQR_line_MHz": 6.31}, "S10": {"Vzz_1e21_V_per_m2": 7.73, "asymmetry": 0.26, "Vzz_axis": "towards a neighbouring Si", "isotope": "33S", "quadrupole_coupling_size_MHz": 13.0, "highest_NQR_line_MHz": 6.56}, "S11": {"Vzz_1e21_V_per_m2": 7.76, "asymmetry": 0.42, "Vzz_axis": "towards a neighbouring Si", "isotope": "33S", "quadrupole_coupling_size_MHz": 13.0, "highest_NQR_line_MHz": 6.7}, "S12": {"Vzz_1e21_V_per_m2": 9.77, "asymmetry": 0.78, "Vzz_axis": "towards a neighbouring Si", "isotope": "33S", "quadrupole_coupling_size_MHz": 16.4, "highest_NQR_line_MHz": 9.0}}}, "ground_state": {"method": "r²SCAN", "program": "our DFT code", "energy_above_hull_meV_per_atom": 0, "magnetic_order_without_4f_moments": "none"}, "notes_on_the_results": {"notes": ["In 10²¹ V/m², Vzz comes out as +10.3 (asymmetry 0.75) at Tb1, +10.5 (asymmetry 0.96) at Tb2, +7.66 (asymmetry 0.76) at Tb3 and +14.5 (asymmetry 0.25) at Tb4. That isn't given as a value, since the 4f electrons are frozen as a round shell, which leaves out their own gradient.", "By Löwdin's projections, S12's p orbital along the axis of Vzz holds 1.36 electrons, and the two across it 1.66 each on average; S5's p orbital along the axis of Vzz holds 1.37 electrons, and the two across it 1.68 each on average; S7's p orbital along the axis of Vzz holds 1.40 electrons, and the two across it 1.67 each on average. These counts move charge from anions to cations, so they compare only between sites with like neighbours, and to about 0.03 electron. In our tests such counts followed large changes of a gradient, but not always those of about 10%.", "Where the asymmetry is near 1, Vzz's sign and axis say little.", "The remaining notes are on the crystal's structure and ground state.", "Learned potentials relaxed some other structures of this formula and put them higher, and DFT didn't calculate them, so one may still be lower."]}, "run_times": {"this_property": ["Our DFT code, r²SCAN single point with electric field gradients (76 atoms, 24 k-points): 90 s on 16 vCPUs (Intel Xeon).", "Our DFT code, r²SCAN single point (76 atoms, 24 k-points): 60 s on 16 vCPUs (AMD EPYC).", "Together these used 40 vCPU-minutes."]}}